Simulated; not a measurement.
{"formula": "MnCo3N", "space_group": "Pm-3m", "property": "magnetocrystalline anisotropy and orbital moments", "method": {"name": "r²SCAN with spin–orbit coupling, by second variation with a local stand-in for r²SCAN's exchange–correlation kernel in the spins' response", "program": "dft", "known_error": "We haven't tested its orbital moments against measurements."}, "notes": ["Orbital moments are means over a site's atoms, within atomic spheres, in second variation, and positive where parallel to the atom's spin.", "The finest k-mesh has 686 points, with 42 empty bands and a smearing of 0.1 eV.", "The remaining notes are on the crystal's structure and ground state.", "r²SCAN can give a metal moments that are too large, or that the real one lacks, and can choose the wrong order.", "r²SCAN puts the magnetic metals Cr, Fe and Co too low in energy beside many of their compounds, so this crystal's energy above the hull may be too high."], "values": {"anisotropy_constant_MJ_per_m3": null, "spin_magnetisation_T": 1.87, "orbital_moments_μB": {"spins along a": {"Mn": 0.01, "Co": 0.028, "N": 0.003}}}, "structure": {"cell": {"a": 3.746}, "sites": [["Mn", "1a", 0, 0, 0], ["Co", "3c", 0, 0.5, 0.5], ["N", "1b", 0.5, 0.5, 0.5]], "relaxed_in": "r²SCAN", "starting_structure": "a calculated one from the Alexandria database"}, "ground_state": {"method": "r²SCAN", "program": "dft", "energy_above_hull_meV_per_atom": 86, "magnetic_order": "ferromagnetic"}, "notes_on_the_results": {"notes": ["Spin–orbit coupling is added to the collinear state by second variation. In r²SCAN the spin moments within atomic spheres are Mn 3.88, Co 1.46, N 0.16 μB.", "The crystal and its order are cubic, so to second order in the coupling no direction is favoured. The fourth-order constant that is left isn't calculated. In a metal it is usually some hundredths of a MJ/m³, but can be much more where an atom has a large orbital moment."]}, "run_times": {"this_property": ["r²SCAN single point with force-theorem magnetic anisotropy (5 atoms, 686 k-points, spin-polarised): 37 s on 4 vCPUs (Intel Xeon)."]}}